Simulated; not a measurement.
{"formula": "AcMgGeCl", "space_group": "R-3m", "property": "refractive index and optical absorption", "method": {"name": "r²SCAN+rVV10 by independent particles, moved to HSE06's gap, without excitons, local fields, phonons or spin–orbit coupling", "program": "dft", "known_error": "In our tests on 54 crystals with direct gaps over 1.2 eV, it missed the refractive index measured below the gap by 3% on average, while Abbe numbers were about a quarter too high, and absorption near the edge was often only half the measured."}, "notes": ["The onsets share the error of HSE06's gap. In our tests on 150 semiconductors to which it gave 1 to 4 eV, HSE06 missed the measured gap by 0.3 eV on average, and was up to about 1 eV too narrow in ionic ones.", "Coordinates of k are in the reciprocal axes of the conventional cell.", "The remaining notes are on the crystal's structure and ground state.", "The gap in r²SCAN+rVV10 is typically 20 to 30% too narrow, by our tests."], "caution": "Some of these results are doubtful; see the notes after them.", "values": {"refractive_index_at_long_wavelengths": 3.11, "electronic_permittivity": 9.66, "refractive_index_at_589_nm": 4.42, "refractive_index_at_589_nm_by_polarisation": {"across c": 4.44, "along c": 4.39}, "birefringence_at_long_wavelengths": 0.19, "birefringence_at_589_nm": 0.054, "abbe_number": null, "onset_of_direct_absorption_at_1_per_μm_eV": 1.66, "onset_above_band_gap_eV": 0.22, "onset_of_direct_absorption_at_10_per_μm_eV": 2.12, "direct_absorption_at_589_nm_per_μm": 8.1, "efficiency_of_an_ideal_solar_cell_0.5_μm_thick_by_direct_absorption_percent": 24.5}, "structure": {"cell": {"a": 4.611, "c": 36.011}, "sites": [["Ac", "6c", 0, 0, 0.098], ["Mg", "6c", 0, 0, 0.308], ["Ge", "6c", 0, 0, 0.3846], ["Cl", "6c", 0, 0, 0.1936]], "relaxed_in": "r²SCAN+rVV10", "starting_structure": "a calculated one from the Alexandria database"}, "ground_state": {"method": "r²SCAN+rVV10", "program": "dft", "energy_above_hull_meV_per_atom": 8, "magnetic_order": "none"}, "notes_on_the_results": {"notes": ["Every transition is moved up by 0.27 eV, which makes the least direct gap 1.66 eV, as in HSE06. The band gap in HSE06 is 1.44 eV, and without phonons nothing is absorbed between the two.", "The transition across r²SCAN+rVV10's least direct gap, at the zone-boundary point k = (0.5, 0, 0.5), is weak: its Kane energy 2|p|²/m is 0.82 eV, as a mean over polarisations (1.2 across c and 0.00 along c). The first transition at that point whose mean Kane energy is 1 eV or more lies 0.46 eV higher.", "Some polarisation reaches 1 per μm at 1.66 eV, and at 2.08 eV all of them do, a spread of 0.41 eV. By axis, it is first reached at 1.66 eV across c and 2.08 eV along c.", "Up to 9 eV, the mean ε₂, smoothed by 0.1 eV, has peaks of 16 at 2.6 eV and 11 at 4.9 eV.", "Light of 589 nm lies above the direct gap, so the index there is the real part of a complex one, which we haven't tested and which can change fast with the wavelength. The mean index rises by 0.2886 from 656 to 486 nm, for an Abbe number of 11.9, which doesn't count, since the crystal absorbs at or near those wavelengths.", "Sunlight (AM1.5G) offers 31.2 mA/cm² above the band gap of 1.44 eV, of which a film 500 nm thick on a mirror, with no reflection at its front, absorbs 23.4 by direct transitions. With only the radiative loss of a perfect absorber with that gap, a film's efficiency would be 24.5%.", "The remaining notes are on the crystal's structure and ground state.", "The crystal's strongest bonds, judged by their lengths, formed layers before its relaxation, and now form a three-dimensional network."]}, "run_times": {"this_property": ["HSE06 single point with band energies (8 atoms, 100 k-points, bands at 2 k-points): 34 s on 32 vCPUs (Intel Xeon).", "r²SCAN+rVV10 single point with independent-particle optics, 2 runs (8 atoms, 100 k-points): 43 s (1 k-point for the optics, 37 empty bands) and 6.0 min (64 empty bands, k·p interpolation between the k-points) on 4 vCPUs (Intel Xeon).", "Together these used 45 vCPU-minutes."]}}